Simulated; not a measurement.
{"formula": "C6H16Cl2N12O", "space_group": "Cmc2_1", "property": "relaxed structure and formation energy", "method": {"name": "r²SCAN+rVV10", "program": "dft", "known_error": "On molecular and organic crystals with hydrogen in our tests, none with a Hubbard U, it put 14 formation energies 0.1 eV per atom below their measured enthalpies, and made volumes 5% too small, on average. Its competing phases and elements may have used any of our builds. Put on one zero, their energies agreed within 0.13 meV per atom in nine of ten, but about one magnetic run in fifty ended in another state."}, "notes": ["The hull is built from a list of measured and predicted phases of these elements, in the same method. Most of those were relaxed by a learned potential and then loosely by DFT, which in a few left the potential's cell as it was.", "The formation energy leaves out zero-point energy, which matters with so much hydrogen, and in our tests those of compounds rich in N–H bonds lay 0.06 to 0.19 eV per atom below their measured enthalpies.", "The cohesive energy is relative to free atoms, and not to free molecules.", "The groups are judged by their atoms' distances, and leave out bonds to metals.", "A label such as C1 counts that element's sites, in the structure's order.", "The formation energy is relative to graphite, H₂ molecules, O₂ molecules, N₂ molecules and Cl₂ molecules.", "Our list of phases has no other structure of this formula, so none was compared.", "In a crystal of molecules, the gap in r²SCAN+rVV10 was typically 35 to 45% narrower than by G₀W₀ in our tests."], "caution": "Some of these results are doubtful; see the notes after them.", "structure": {"cell": {"a": 16.577, "b": 12.138, "c": 6.799}, "sites": [["C", "8b", 0.1949, 0.0859, 0], ["C", "8b", 0.1967, 0.1086, 0.4987], ["C", "8b", 0.1943, 0.4907, 0.1006], ["H", "4a", 0, 0.2635, 0.7194], ["H", "4a", 0, 0.3251, 0.917], ["H", "8b", 0.0895, 0.4204, 0.1938], ["H", "8b", 0.0897, 0.4358, 0.6937], ["H", "8b", 0.0959, 0.171, 0.9198], ["H", "8b", 0.1018, 0.2032, 0.4047], ["H", "8b", 0.0992, 0.0104, 0.4096], ["H", "8b", 0.1762, 0.2515, 1.0145], ["H", "8b", 0.1833, 0.2749, 0.5078], ["O", "4a", 0, 0.3375, 0.7748], ["N", "8b", 0.1192, 0.4923, 0.1673], ["N", "8b", 0.1533, 0.177, 0.9706], ["N", "8b", 0.1583, 0.0119, 0.4555], ["N", "8b", 0.1578, 0.2014, 0.4663], ["N", "8b", 0.2287, 0.3912, 0.0704], ["N", "8b", 0.2306, 0.411, 0.5704], ["Cl", "4a", 0, 0.0744, 0.7354], ["Cl", "4a", 0, 0.2823, 0.2335]], "relaxed_in": "r²SCAN+rVV10", "before_relaxation": {"source": "a measured one from the Crystallography Open Database", "space_group": "Cmc2_1", "cell": {"a": 16.827, "b": 12.3, "c": 6.99}, "sites": [["C", "8b", 0.1928, 0.0791, 0], ["C", "8b", 0.1956, 0.114, 0.4962], ["C", "8b", 0.1961, 0.4848, 0.0913], ["H", "4a", 0, 0.284, 0.7101], ["H", "4a", 0, 0.329, 0.8911], ["H", "8b", 0.0965, 0.4265, 0.1738], ["H", "8b", 0.0983, 0.4524, 0.6763], ["H", "8b", 0.1032, 0.1651, 0.9327], ["H", "8b", 0.1092, 0.2047, 0.4213], ["H", "8b", 0.1099, 0.0194, 0.409], ["H", "8b", 0.1724, 0.231, 0.9978], ["H", "8b", 0.18, 0.2674, 0.4858], ["O", "4a", 0, 0.3414, 0.7659], ["N", "8b", 0.1215, 0.4865, 0.1546], ["N", "8b", 0.1513, 0.1688, 0.9738], ["N", "8b", 0.1567, 0.0184, 0.4584], ["N", "8b", 0.1571, 0.2061, 0.464], ["N", "8b", 0.2302, 0.3852, 0.0623], ["N", "8b", 0.2323, 0.4174, 0.5638], ["Cl", "4a", 0, 0.0719, 0.7388], ["Cl", "4a", 0, 0.2819, 0.2262]]}}, "values": {"formation_energy_eV_per_atom": -0.401, "energy_above_hull_meV_per_atom": 20, "cohesive_energy_eV_per_atom": 4.36, "band_gap_eV": 4.7, "density_g_per_cm3": 1.67, "volume_Å3_per_atom": 9.24, "magnetic_order": "none", "covalent_groups_of_non_metals_per_formula_unit": {"C3H7N6": 2, "H2O": 1}, "dimensions_of_bonding": 0, "is_polar": true, "nearest_neighbours_Å": {"H–O": 0.98, "H–N": 1.01, "C–N": 1.32, "H–Cl": 2.21}, "neighbours": {"C1, C2 and C3": "3 N at 1.32 to 1.37 Å", "H1": "1 O at 0.98 Å, facing 1 Cl at 2.30 Å (O–H···Cl 155°)", "H2": "1 O at 0.98 Å, facing 1 Cl at 2.21 Å (O–H···Cl 175°)", "H3, H5, H6 and H7": "1 N at 1.01 to 1.03 Å, facing 1 Cl at 2.25 to 2.34 Å (N–H···Cl 149 to 168°)", "H4": "1 N at 1.02 Å, facing 1 O at 1.98 Å (N–H···O 158°)", "H8 and H9": "1 N at 1.03 Å, facing 1 N at 1.88 to 1.94 Å (N–H···N 173 to 177°)", "O": "2 H at 0.98 Å (104° apart)", "N1, N2 and N4": "2 H at 1.01 to 1.03 Å (118 to 121° apart) and 1 C at 1.32 Å", "N3": "1 H at 1.03 Å and 2 C at 1.37 Å (C–N–C 119°)", "N5 and N6": "2 C at 1.33 to 1.35 Å (116 to 117° apart)", "Cl1": "5 H (2 at 2.27, 1 at 2.30 and 2 at 2.34 Å)", "Cl2": "5 H (1 at 2.21, 2 at 2.25 and 2 at 2.26 Å)"}, "lowest_mixture_of_other_formulas": [{"formula": "C3H6N6", "space_group": "P2_1/c", "share_of_atoms": 0.338, "formation_energy_eV_per_atom": -0.23}, {"formula": "NH4Cl", "space_group": "P-43m", "share_of_atoms": 0.324, "formation_energy_eV_per_atom": -0.706, "structure_is_from": "the Materials Project"}, {"formula": "NH4CH2O2N", "space_group": "Ibam", "share_of_atoms": 0.149, "formation_energy_eV_per_atom": -0.731, "structure_is_from": "the Materials Project"}, {"formula": "N2", "space_group": "P4_2/mnm", "share_of_atoms": 0.108, "formation_energy_eV_per_atom": -0.047, "structure_is_from": "the Materials Project"}, {"formula": "C", "share_of_atoms": 0.081}], "energy_above_that_mixture_meV_per_atom": 20}, "measured": ["Measured at 210 K: a = 16.827 Å, b = 12.300 Å and c = 6.990 Å (Athikomrattanakul et al., Acta Crystallographica E, 2007; COD 2213156). The relaxed volume is 5.4% smaller. In the measured cell, the relaxed fractional coordinates put every atom but H within 0.12 Å of its measured place, and every H within 0.28 Å. A measured place of H is often rough, above all where it was found with X-rays, which hardly see H and put it too near the atom that it is bonded to.", "Measured: volume 9.78 Å³/atom (210 K, diffraction)."], "notes_on_the_results": {"notes": ["DFT reaches this structure both by itself and after a learned potential has taken the relaxation's first steps. No distortion of lower symmetry was looked for, except any that an order of spins or orbitals brings, so the crystal may be unstable against one.", "Its volume ends 5% smaller than in the measured structure from which it began. The calculation leaves out thermal and zero-point expansion.", "Through its 3 N, each C shares corners with 2 C (C–N–C 116 to 119°). That count leaves out O and Cl.", "The strongest bonds, judged by their lengths, form separate C₃H₇N₆ and H₂O groups and single Cl atoms, and the shortest contact between those is H–N at 1.88 Å. That joins two of one kind of part, and not parts of different kinds. Between atoms other than H it is N–N at 2.90 Å.", "The relaxed crystal is itself among the listed phases, and the Materials Project or the COD lists a sample in its space group.", "No moments survive from a start with parallel spins.", "Whether the band gap is direct is left open, since the calculated cell is nearly 2 copies of a smaller one, whose bands it folds together."]}, "run_times": {"relaxation_and_ground_state": ["The learned potential PET-MAD, first guess at the structure, which DFT may not use (74 atoms): 44 s on 4 vCPUs (AMD EPYC).", "r²SCAN+rVV10 single point, 2 runs (74 atoms, 16 k-points, spin-polarised): 13 to 19 s each on 16 vCPUs (AMD EPYC).", "r²SCAN+rVV10 relaxation, 3 runs (74 atoms): from 16 s (54 k-points, 2 steps) to 26 s (16 k-points, 11 steps) on 16 vCPUs (AMD EPYC), summing to 67 s.", "r²SCAN+rVV10 single point with band energies, 2 runs (74 atoms, 16 k-points): 10 s (bands at 8 k-points) and 40 s (bands at 32 k-points) on 16 vCPUs.", "Together these used 43 vCPU-minutes."]}}